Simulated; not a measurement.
{"formula": "As2P", "space_group": "P1", "property": "relaxed structure and formation energy", "method": {"name": "r²SCAN", "program": "dft", "known_error": "On compounds other than oxides and halides in our tests, it missed measured formation enthalpies by 0.06 eV per atom and volumes by 1.6% on average. Its competing phases and elements may have used any of our builds. Put on one zero, their energies agreed within 0.13 meV per atom in nine of ten, but about one magnetic run in fifty ended in another state."}, "notes": ["A learned potential took the relaxation's first steps, and DFT finished it. No distortion of lower symmetry was looked for, except any that an order of spins or orbitals brings, so the crystal may be unstable against one.", "The hull is built from a list of measured and predicted phases of these elements, in the same method. Most of those were relaxed by a learned potential and then loosely by DFT, which in a few left the potential's cell as it was.", "A label such as As1 counts that element's sites, in the structure's order."], "values": {"formation_energy_eV_per_atom": 0.059, "energy_above_hull_meV_per_atom": 65, "cohesive_energy_eV_per_atom": 2.98, "band_gap_eV": 0.76, "gap_is_direct": false, "least_direct_gap_eV": 0.84, "density_g_per_cm3": 4.31, "volume_Å3_per_atom": 23.25, "magnetic_order": "none", "dimensions_of_bonding": 3, "is_polar": true, "nearest_neighbours_Å": {"As–P": 2.35}, "neighbours": {"As1": "1 P at 2.37 Å and 2 As at 2.47 and 2.51 Å", "As2": "2 P at 2.35 and 2.37 Å and 1 As at 2.51 Å", "As3": "1 P at 2.37 Å and 2 As at 2.47 and 2.51 Å", "As4": "2 P at 2.35 and 2.37 Å and 1 As at 2.51 Å", "P1": "3 As (1 at 2.35 and 2 at 2.37 Å)", "P2": "3 As (1 at 2.35 and 2 at 2.37 Å)"}, "lowest_mixture_of_other_formulas": [{"formula": "As", "share_of_atoms": 0.667}, {"formula": "P", "space_group": "P2/c", "share_of_atoms": 0.333, "formation_energy_eV_per_atom": -0.02, "lies_below_the_elements_reference": true}], "energy_above_that_mixture_meV_per_atom": 65}, "structure": {"cell": {"a": 5.046, "b": 5.837, "c": 5.847, "alpha": 110.35, "beta": 106.21, "gamma": 107.22}, "sites": [["As", "1a", 0, 0, 0], ["As", "1a", 0.1992, 0.8985, 0.6466], ["As", "1a", 0.4364, 0.4371, 0.3532], ["As", "1a", 0.7426, 0.1939, 0.473], ["P", "1a", 0.2568, 0.5302, 0.6934], ["P", "1a", 0.7166, 0.2312, 0.879]], "relaxed_in": "r²SCAN", "before_relaxation": {"source": "a calculated one from the Alexandria database", "space_group": "P1", "cell": {"a": 5.048, "b": 5.859, "c": 5.866, "alpha": 110.13, "beta": 106.16, "gamma": 107.21}, "sites": [["As", "1a", 0, 0, 0], ["As", "1a", 0.1998, 0.8992, 0.6406], ["As", "1a", 0.4444, 0.4422, 0.3468], ["As", "1a", 0.7521, 0.1947, 0.47], ["P", "1a", 0.2694, 0.5344, 0.6936], ["P", "1a", 0.7195, 0.2367, 0.878]]}}, "notes_on_the_results": {"notes": ["The formation energy is relative to black As (not its usual form) and black P (measured enthalpies usually start from red P or else from white P, which lies higher).", "Another structure of this formula, one from Alexandria in space group Cm, whose strongest bonds, judged by their lengths, form layers, lies 21 meV per atom below the crystal. That structure has a formation energy of 0.038 eV per atom and 24.1 Å³ per atom, and is listed with 6 atoms in its primitive cell. On its own mesh of k-points, that structure's gap is 0.7 eV in r²SCAN (a full calculation, which looks between those k-points, may find it up to 1 eV narrower, or closed).", "No moments survive from a start with parallel spins.", "The band gap is indirect, from the zone-boundary point k = (−0.5, 0.5, 0.5) to a point near k = (0.05, 0.23, 0.21). The least direct gap lies at the zone-boundary point k = (−0.5, 0.5, 0.5). Here k is in the reciprocal axes of the conventional cell.", "At its size, the gap in r²SCAN is typically 20 to 40% too narrow, by our tests, and can be under half the real one."]}, "run_times": {"relaxation_and_ground_state": ["The learned potential PET-MAD, first guess at the structure, which DFT may not use (6 atoms): 14 s on 4 vCPUs (AMD EPYC).", "r²SCAN single point, 2 runs (6 atoms): 21 s (80 k-points, spin-polarised) and 28 s (336 k-points) on 4 vCPUs (AMD EPYC).", "r²SCAN relaxation (6 atoms, 150 k-points, 7 steps): 10 s on 16 vCPUs (AMD EPYC).", "r²SCAN single point with band energies (6 atoms, 180 k-points, bands at 504 k-points): 15 s on 16 vCPUs (AMD EPYC).", "r²SCAN single point with band energies, 2 runs (6 atoms, 180 k-points): 17 s (bands at 30 k-points) and 20 s (bands at 67 k-points) on 4 vCPUs (AMD EPYC).", "Together these used 13 vCPU-minutes."]}}